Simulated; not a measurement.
{"material": "bilayer PdI₂O₆", "family": "bilayers of layered halides, oxides and other crystals", "design": {"layer": "PdI2O6"}, "joint": "bilayer PdI₂O₆", "method": "Two layers in vacuum, at 0 K, with their atoms and lattice relaxed in r²SCAN+rVV10 (PAW, 500 eV, and 700 eV for the lattice). They are also pressed up to 1.2 Å closer and relaxed again, and the lower minimum is kept. Stiffnesses are those between the layers' centres of mass, with each plane of atoms free to move as a whole, and that for shear is the mean of two directions. The parted layers keep the joint's lattice. Where a crystal has two unlike gaps that alternate, only one is calculated. Band gaps are found on a k-mesh, where any spin–orbit shift is r²SCAN's, and any shift to HSE06 is interpolated from a mesh that may be coarser. Energies and forces have no spin–orbit coupling or dipole correction. No other stacking, magnetic order or charge-density wave is sought.", "check_against_measurements": {"summary": "The gap was compared with those of 43 bulk crystals (Crystallography Open Database), 36 of them with halogens outermost. On the 40 that gave a value it was 0.02 Å too wide on average, and 0.11 Å off in a change between two of them, against 1.0 Å for predicting none. Only three had gaps under 2 Å, which came out about 0.16 Å too narrow, and without them the error is 0.09 Å against 0.46. All but one had at most 8 atoms in a layer's cell, as only half of the list does. The comparison leaves out hydroxides, which are unchecked, and five layers with pnictogens outermost that had been compared earlier, one of which was 1.1 Å wider than its bulk crystal. The stiffnesses were compared with 13 crystals' each, nearly all from a bulk crystal's elastic constants or vibrations, which needn't be a bilayer's. A change in the shear stiffness was off by a factor of 2.3, against 2.7 for predicting none, and one in the normal stiffness by a factor of 2.6, which is no better than predicting none. Without that same pnictogen the factors are 1.5 and 1.9. The work of separation is unchecked.", "properties": {"gap between the layers": {"bar": "met", "least_change_taken_as_resolved": "0.35 Å"}}, "failed": {"normal stiffness": "an error in a change of 0.96 in the logarithm, against a bar of 0.25 and 0.88 for predicting no change"}}, "start": "The layers began as they lie in a measured crystal, of space group 61 (the Crystallography Open Database's entry 4316838; Sun et al., Inorganic Chemistry, 2010). Their gap began at 1.08 Å. Once relaxed, they were pressed 1.1 Å closer and relaxed again, which led to the same energy, within 0.002 J/m².", "spins": "The calculation has no spin polarisation, since parallel spins didn't lower the energy of one layer, as it began, by over 5 meV a cell.", "k_mesh": [9, 9], "values": {"normal_stiffness_GPa_per_nm": 147.0, "breathing_mode_per_cm": 40.0, "breathing_mode_share_of_rigid_motion": 0.74, "shear_stiffness_GPa_per_nm": 76.5, "shear_modes_per_cm": [27.3, 33.9], "gap_between_outermost_nuclei_angstrom": 1.046, "nearest_atoms": "I–O", "nearest_distance_angstrom": 2.71, "work_of_separation_J_per_m2": 0.784, "rigid_pull_angstrom_and_J_per_m2": [[-0.36, 0.203], [-0.18, 0.0419], [0.0, 0.0], [0.18, 0.0289], [0.36, 0.0967], [0.54, 0.1827], [0.72, 0.2736], [0.9, 0.3618], [1.08, 0.4429]], "one_layer_as_it_lies_in_the_joint": {"method": "HSE06 plus r²SCAN's spin–orbit shift", "band_gap_eV": 2.76}, "bilayer": {"method": "HSE06 plus r²SCAN's spin–orbit shift", "band_gap_eV": 2.84}}, "structure_before_relaxing": {"lattice_angstrom": [[5.839, 0.0, 0.0], [0.0, 6.037, 0.0], [0.0, 0.0, 29.16]], "symbols": ["Pd", "O", "O", "O", "O", "I", "I", "I", "I", "O", "O", "O", "O", "O", "O", "O", "O", "Pd", "Pd", "O", "O", "O", "O", "I", "I", "I", "I", "O", "O", "O", "O", "O", "O", "O", "O", "Pd"], "positions_angstrom": [[0.0, 0.0, 10.812], [0.708, 5.001, 9.237], [5.131, 1.036, 12.387], [3.993, 0.027, 10.029], [1.846, 6.01, 11.596], [5.624, 3.565, 8.53], [0.215, 2.472, 13.094], [3.135, 0.546, 8.53], [2.704, 5.491, 13.094], [4.349, 4.432, 7.586], [4.766, 3.045, 10.029], [1.073, 2.992, 11.596], [1.49, 1.605, 14.039], [4.409, 1.413, 7.586], [2.211, 1.983, 9.237], [1.43, 4.624, 14.039], [3.628, 4.054, 12.387], [2.92, 3.018, 10.812], [2.92, 0.0, 18.348], [1.073, 0.027, 19.131], [3.628, 5.001, 19.923], [4.766, 6.01, 17.564], [2.211, 1.036, 16.773], [0.215, 0.546, 20.63], [2.704, 3.565, 20.63], [5.624, 5.491, 16.066], [3.135, 2.472, 16.066], [1.49, 1.413, 21.574], [5.131, 1.983, 19.923], [1.43, 4.432, 21.574], [1.846, 3.045, 19.131], [0.708, 4.054, 16.773], [4.349, 4.624, 15.121], [4.409, 1.605, 15.121], [3.993, 2.992, 17.564], [0.0, 3.018, 18.348]], "layer": [0, 0, 0, 0, 0, 0, 0, 0, 0, 0, 0, 0, 0, 0, 0, 0, 0, 0, 1, 1, 1, 1, 1, 1, 1, 1, 1, 1, 1, 1, 1, 1, 1, 1, 1, 1]}, "structure": {"lattice_angstrom": [[5.8957, 0.0, 0.0], [0.0, 5.9421, 0.0], [0.0, 0.0, 29.16]], "symbols": ["Pd", "O", "O", "O", "O", "I", "I", "I", "I", "O", "O", "O", "O", "O", "O", "O", "O", "Pd", "Pd", "O", "O", "O", "O", "I", "I", "I", "I", "O", "O", "O", "O", "O", "O", "O", "O", "Pd"], "positions_angstrom": [[0.023, -0.009, 10.86], [0.694, 4.861, 9.289], [5.226, 1.021, 12.441], [4.048, -0.063, 10.157], [1.867, 6.005, 11.611], [5.584, 3.452, 8.608], [0.216, 2.503, 13.123], [3.26, 0.481, 8.608], [2.732, 5.474, 13.123], [4.279, 4.352, 7.746], [4.795, 2.908, 10.157], [1.081, 3.034, 11.611], [1.52, 1.646, 14.057], [4.564, 1.381, 7.746], [2.254, 1.89, 9.289], [1.428, 4.617, 14.057], [3.617, 3.992, 12.441], [2.925, 2.962, 10.86], [2.971, -0.009, 18.3], [1.1, -0.063, 19.003], [3.641, 4.861, 19.871], [4.815, 6.005, 17.549], [2.278, 1.021, 16.719], [0.312, 0.481, 20.552], [2.636, 3.452, 20.552], [5.68, 5.474, 16.037], [3.163, 2.503, 16.037], [1.616, 1.381, 21.414], [5.202, 1.89, 19.871], [1.331, 4.352, 21.414], [1.847, 2.908, 19.003], [0.669, 3.992, 16.719], [4.376, 4.617, 15.103], [4.468, 1.646, 15.103], [4.029, 3.034, 17.549], [-0.023, 2.962, 18.3]], "layer": [0, 0, 0, 0, 0, 0, 0, 0, 0, 0, 0, 0, 0, 0, 0, 0, 0, 0, 1, 1, 1, 1, 1, 1, 1, 1, 1, 1, 1, 1, 1, 1, 1, 1, 1, 1]}, "run_times": ["r²SCAN+rVV10 single points, 2 runs (18 atoms): 12 to 28 s each on 16 vCPUs (AMD EPYC).", "r²SCAN+rVV10 relaxation of the lattice in the DFT code, 2 runs (36 atoms): 1,542 to 3,229 s each on 16 vCPUs (AMD EPYC, Intel Xeon).", "r²SCAN+rVV10 relaxation, 3 runs (18 to 36 atoms): 47 to 247 s each on 16 vCPUs (AMD EPYC).", "r²SCAN+rVV10 single points, 27 runs (36 atoms): 55 to 889 s each on 16 vCPUs (AMD EPYC, Intel Xeon).", "r²SCAN+rVV10 band edges, 4 runs (18 to 36 atoms): 10 to 195 s each on 16 vCPUs (AMD EPYC, Intel Xeon).", "r²SCAN spin–orbit band edges, 2 runs (18 to 36 atoms): 56 to 341 s each on 60 vCPUs (AMD EPYC).", "HSE06 band edges, 2 runs (18 to 36 atoms): 96 to 388 s each on 16 vCPUs (AMD EPYC, Intel Xeon)."]}